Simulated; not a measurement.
{"series": "A molecule breaks one of a surface atom's bonds (the proton's relay: none; the surface: Ge(110), with one H on each top Ge atom; the site: 1; the bond: to *Ge (a back bond); the atom's end groups: H; the atom's bonds to the solid: 3)", "what_changes": "the etchant", "about": "These values are gathered from the members' own records, and the series may have further members that aren't given here. A pair of members is compared in the methods that have both. The methods disagree on it if two put it in opposite orders, each by more than any stated margin, and it's otherwise too close to tell if one is within that margin. Signs are counted likewise. A percentage is null where the mean size is within the margin. Agreement between methods doesn't show that they're right.", "quantities": [{"quantity": "the barrier from the lowest earlier minimum on the surface to the saddle, in eV", "methods_and_checks": [{"for": ["Br₂", "F₂"], "about": "Plane-wave PAW DFT on slabs in VASP 6.6.1, with no zero-point terms. A learned potential proposed the structures, r²SCAN+rVV10 converged them, and any other method is a single point on those. Where 17 saddles from the same search were set against experiments, mostly for small molecules on silicon and metals, r²SCAN+rVV10's energy from the gas was off by 0.38 eV on average (70% of their mean size), and too low in 16. Against seven measured activation energies of eliminations from silanes, halodisilanes and germanes in the gas, r²SCAN+rVV10 with zero-point terms was off by 0.18 eV on average (8%), and missed our mark on the changes between like reactions (0.28 eV off, or about 100% of their mean size). On those molecules ωB97M-V (7%) and CCSD(T) (5%) met our marks. The highest step of one atom's removal didn't predict the measured activation energies of eight whole etches of Si and SiO₂, and missed our mark. Three of those, all by halogens or their atoms, had a stage for which no path to a stable product was found, and the other five were off by 0.8 eV on average (about 80%). These checks, and any counts of repeated searches, are from calculations in our DFT code, another code. The quickest 26 of 28 steps that were searched afresh in both codes had the same sort of outcome, though in one a search found only a part of the path. Their r²SCAN+rVV10 barriers and other energies differed by a mean 0.018 eV (under 2%), and by at most 0.05 eV but for two reaction energies (0.13 and 0.28 eV), whose searches probably found different products. The other 2 weren't compared. RPBE has no dispersion term, so can put a state that dispersion binds, as it does a large adsorbed molecule, far too high. The methods' agreement is therefore also counted without it."}, {"for": ["HBr", "HCl", "HF", "H₂", "H₂O", "NH₃"], "about": "Plane-wave PAW DFT on slabs in VASP 6.6.1, with no zero-point terms. A learned potential proposed the structures, r²SCAN+rVV10 converged them, and any other method is a single point on those. Where 17 saddles from the same search were set against experiments, mostly for small molecules on silicon and metals, r²SCAN+rVV10's energy from the gas was off by 0.38 eV on average (70% of their mean size), and too low in 16. Against seven measured activation energies of eliminations from silanes, halodisilanes and germanes in the gas, r²SCAN+rVV10 with zero-point terms was off by 0.18 eV on average (8%), and missed our mark on the changes between like reactions (0.28 eV off, or about 100% of their mean size). On those molecules ωB97M-V (7%) and CCSD(T) (5%) met our marks. The highest step of one atom's removal didn't predict the measured activation energies of eight whole etches of Si and SiO₂, and missed our mark. Three of those, all by halogens or their atoms, had a stage for which no path to a stable product was found, and the other five were off by 0.8 eV on average (about 80%). These checks, and any counts of repeated searches, are from calculations in our DFT code, another code. The quickest 26 of 28 steps that were searched afresh in both codes had the same sort of outcome, though in one a search found only a part of the path. Their r²SCAN+rVV10 barriers and other energies differed by a mean 0.018 eV (under 2%), and by at most 0.05 eV but for two reaction energies (0.13 and 0.28 eV), whose searches probably found different products. The other 2 weren't compared. RPBE has no dispersion term, so can put a state that dispersion binds, as it does a large adsorbed molecule, far too high. The methods' agreement is therefore also counted without it. A value “on a cluster” is a hybrid's on the slab, corrected to the named method on a cluster that is cut from it, and so isn't independent of that hybrid's."}], "agreement": {"margin": 0.03, "all methods but RPBE and ωB97M-V on a cluster": {"on_each_pair's_order": {"agree": 9, "disagree": 0, "too_close_to_tell": 1}}, "all methods": {"on_each_pair's_order": {"agree": 9, "disagree": 1}}, "HSE06-D3(BJ) against r²SCAN+rVV10": {"on_each_pair's_order": {"agree": 9, "disagree": 0, "too_close_to_tell": 1}, "mean_difference": 0.074, "mean_absolute_difference_as_percent_of_the_mean_size": 4.3}, "rev-vdW-DF2 against r²SCAN+rVV10": {"on_each_pair's_order": {"agree": 9, "disagree": 0, "too_close_to_tell": 1}, "mean_difference": -0.17, "mean_absolute_difference_as_percent_of_the_mean_size": 8.9}, "RPBE against r²SCAN+rVV10": {"on_each_pair's_order": {"agree": 9, "disagree": 1}, "mean_difference": 0.088, "mean_absolute_difference_as_percent_of_the_mean_size": 8.1}, "ωB97M-V on a cluster against r²SCAN+rVV10": {"on_each_pair's_order": {"agree": 9, "disagree": 0, "too_close_to_tell": 1}, "mean_difference": 0.226, "mean_absolute_difference_as_percent_of_the_mean_size": 11.8}}}, {"quantity": "the largest rise on the whole way from the reactants to the products, any desorption included, in eV", "methods_and_checks": [{"for": ["Br₂", "F₂"], "about": "Plane-wave PAW DFT on slabs in VASP 6.6.1, with no zero-point terms. A learned potential proposed the structures, r²SCAN+rVV10 converged them, and any other method is a single point on those. Where 17 saddles from the same search were set against experiments, mostly for small molecules on silicon and metals, r²SCAN+rVV10's energy from the gas was off by 0.38 eV on average (70% of their mean size), and too low in 16. Against seven measured activation energies of eliminations from silanes, halodisilanes and germanes in the gas, r²SCAN+rVV10 with zero-point terms was off by 0.18 eV on average (8%), and missed our mark on the changes between like reactions (0.28 eV off, or about 100% of their mean size). On those molecules ωB97M-V (7%) and CCSD(T) (5%) met our marks. The highest step of one atom's removal didn't predict the measured activation energies of eight whole etches of Si and SiO₂, and missed our mark. Three of those, all by halogens or their atoms, had a stage for which no path to a stable product was found, and the other five were off by 0.8 eV on average (about 80%). These checks, and any counts of repeated searches, are from calculations in our DFT code, another code. The quickest 26 of 28 steps that were searched afresh in both codes had the same sort of outcome, though in one a search found only a part of the path. Their r²SCAN+rVV10 barriers and other energies differed by a mean 0.018 eV (under 2%), and by at most 0.05 eV but for two reaction energies (0.13 and 0.28 eV), whose searches probably found different products. The other 2 weren't compared. RPBE has no dispersion term, so can put a state that dispersion binds, as it does a large adsorbed molecule, far too high. The methods' agreement is therefore also counted without it."}, {"for": ["HBr", "HCl", "HF", "H₂", "H₂O", "NH₃"], "about": "Plane-wave PAW DFT on slabs in VASP 6.6.1, with no zero-point terms. A learned potential proposed the structures, r²SCAN+rVV10 converged them, and any other method is a single point on those. Where 17 saddles from the same search were set against experiments, mostly for small molecules on silicon and metals, r²SCAN+rVV10's energy from the gas was off by 0.38 eV on average (70% of their mean size), and too low in 16. Against seven measured activation energies of eliminations from silanes, halodisilanes and germanes in the gas, r²SCAN+rVV10 with zero-point terms was off by 0.18 eV on average (8%), and missed our mark on the changes between like reactions (0.28 eV off, or about 100% of their mean size). On those molecules ωB97M-V (7%) and CCSD(T) (5%) met our marks. The highest step of one atom's removal didn't predict the measured activation energies of eight whole etches of Si and SiO₂, and missed our mark. Three of those, all by halogens or their atoms, had a stage for which no path to a stable product was found, and the other five were off by 0.8 eV on average (about 80%). These checks, and any counts of repeated searches, are from calculations in our DFT code, another code. The quickest 26 of 28 steps that were searched afresh in both codes had the same sort of outcome, though in one a search found only a part of the path. Their r²SCAN+rVV10 barriers and other energies differed by a mean 0.018 eV (under 2%), and by at most 0.05 eV but for two reaction energies (0.13 and 0.28 eV), whose searches probably found different products. The other 2 weren't compared. RPBE has no dispersion term, so can put a state that dispersion binds, as it does a large adsorbed molecule, far too high. The methods' agreement is therefore also counted without it. A value “on a cluster” is a hybrid's on the slab, corrected to the named method on a cluster that is cut from it, and so isn't independent of that hybrid's."}], "agreement": {"margin": 0.03, "all methods but RPBE and ωB97M-V on a cluster": {"on_each_pair's_order": {"agree": 9, "disagree": 0, "too_close_to_tell": 1}}, "all methods": {"on_each_pair's_order": {"agree": 9, "disagree": 1}}, "HSE06-D3(BJ) against r²SCAN+rVV10": {"on_each_pair's_order": {"agree": 9, "disagree": 0, "too_close_to_tell": 1}, "mean_difference": 0.074, "mean_absolute_difference_as_percent_of_the_mean_size": 4.3}, "rev-vdW-DF2 against r²SCAN+rVV10": {"on_each_pair's_order": {"agree": 9, "disagree": 0, "too_close_to_tell": 1}, "mean_difference": -0.17, "mean_absolute_difference_as_percent_of_the_mean_size": 8.9}, "RPBE against r²SCAN+rVV10": {"on_each_pair's_order": {"agree": 9, "disagree": 1}, "mean_difference": 0.118, "mean_absolute_difference_as_percent_of_the_mean_size": 9.7}, "ωB97M-V on a cluster against r²SCAN+rVV10": {"on_each_pair's_order": {"agree": 9, "disagree": 0, "too_close_to_tell": 1}, "mean_difference": 0.226, "mean_absolute_difference_as_percent_of_the_mean_size": 11.8}}}, {"quantity": "the saddle's energy from the gas, in eV", "methods_and_checks": [{"for": ["Br₂", "F₂"], "about": "Plane-wave PAW DFT on slabs in VASP 6.6.1, with no zero-point terms. A learned potential proposed the structures, r²SCAN+rVV10 converged them, and any other method is a single point on those. Where 17 saddles from the same search were set against experiments, mostly for small molecules on silicon and metals, r²SCAN+rVV10's energy from the gas was off by 0.38 eV on average (70% of their mean size), and too low in 16. Against seven measured activation energies of eliminations from silanes, halodisilanes and germanes in the gas, r²SCAN+rVV10 with zero-point terms was off by 0.18 eV on average (8%), and missed our mark on the changes between like reactions (0.28 eV off, or about 100% of their mean size). On those molecules ωB97M-V (7%) and CCSD(T) (5%) met our marks. The highest step of one atom's removal didn't predict the measured activation energies of eight whole etches of Si and SiO₂, and missed our mark. Three of those, all by halogens or their atoms, had a stage for which no path to a stable product was found, and the other five were off by 0.8 eV on average (about 80%). These checks, and any counts of repeated searches, are from calculations in our DFT code, another code. The quickest 26 of 28 steps that were searched afresh in both codes had the same sort of outcome, though in one a search found only a part of the path. Their r²SCAN+rVV10 barriers and other energies differed by a mean 0.018 eV (under 2%), and by at most 0.05 eV but for two reaction energies (0.13 and 0.28 eV), whose searches probably found different products. The other 2 weren't compared. RPBE has no dispersion term, so can put a state that dispersion binds, as it does a large adsorbed molecule, far too high. The methods' agreement is therefore also counted without it."}, {"for": ["HBr", "HCl", "HF", "H₂", "H₂O", "NH₃"], "about": "Plane-wave PAW DFT on slabs in VASP 6.6.1, with no zero-point terms. A learned potential proposed the structures, r²SCAN+rVV10 converged them, and any other method is a single point on those. Where 17 saddles from the same search were set against experiments, mostly for small molecules on silicon and metals, r²SCAN+rVV10's energy from the gas was off by 0.38 eV on average (70% of their mean size), and too low in 16. Against seven measured activation energies of eliminations from silanes, halodisilanes and germanes in the gas, r²SCAN+rVV10 with zero-point terms was off by 0.18 eV on average (8%), and missed our mark on the changes between like reactions (0.28 eV off, or about 100% of their mean size). On those molecules ωB97M-V (7%) and CCSD(T) (5%) met our marks. The highest step of one atom's removal didn't predict the measured activation energies of eight whole etches of Si and SiO₂, and missed our mark. Three of those, all by halogens or their atoms, had a stage for which no path to a stable product was found, and the other five were off by 0.8 eV on average (about 80%). These checks, and any counts of repeated searches, are from calculations in our DFT code, another code. The quickest 26 of 28 steps that were searched afresh in both codes had the same sort of outcome, though in one a search found only a part of the path. Their r²SCAN+rVV10 barriers and other energies differed by a mean 0.018 eV (under 2%), and by at most 0.05 eV but for two reaction energies (0.13 and 0.28 eV), whose searches probably found different products. The other 2 weren't compared. RPBE has no dispersion term, so can put a state that dispersion binds, as it does a large adsorbed molecule, far too high. The methods' agreement is therefore also counted without it. A value “on a cluster” is a hybrid's on the slab, corrected to the named method on a cluster that is cut from it, and so isn't independent of that hybrid's."}], "agreement": {"margin": 0.03, "all methods but RPBE and ωB97M-V on a cluster": {"on_each_pair's_order": {"agree": 9, "disagree": 0, "too_close_to_tell": 1}}, "all methods": {"on_each_pair's_order": {"agree": 9, "disagree": 1}}, "HSE06-D3(BJ) against r²SCAN+rVV10": {"on_each_pair's_order": {"agree": 10, "disagree": 0}, "mean_difference": 0.054, "mean_absolute_difference_as_percent_of_the_mean_size": 3.9}, "rev-vdW-DF2 against r²SCAN+rVV10": {"on_each_pair's_order": {"agree": 9, "disagree": 0, "too_close_to_tell": 1}, "mean_difference": -0.172, "mean_absolute_difference_as_percent_of_the_mean_size": 9.6}, "RPBE against r²SCAN+rVV10": {"on_each_pair's_order": {"agree": 9, "disagree": 1}, "mean_difference": 0.25, "mean_absolute_difference_as_percent_of_the_mean_size": 16.9}, "ωB97M-V on a cluster against r²SCAN+rVV10": {"on_each_pair's_order": {"agree": 9, "disagree": 0, "too_close_to_tell": 1}, "mean_difference": 0.238, "mean_absolute_difference_as_percent_of_the_mean_size": 13.3}}}, {"quantity": "the reaction energy, in eV"}, {"quantity": "the adsorption energy, in eV", "methods_and_checks": ["Plane-wave PAW DFT on slabs in VASP 6.6.1, with no zero-point terms. A learned potential proposed the structures, r²SCAN+rVV10 converged them, and any other method is a single point on those. Where 17 saddles from the same search were set against experiments, mostly for small molecules on silicon and metals, r²SCAN+rVV10's energy from the gas was off by 0.38 eV on average (70% of their mean size), and too low in 16. Against seven measured activation energies of eliminations from silanes, halodisilanes and germanes in the gas, r²SCAN+rVV10 with zero-point terms was off by 0.18 eV on average (8%), and missed our mark on the changes between like reactions (0.28 eV off, or about 100% of their mean size). On those molecules ωB97M-V (7%) and CCSD(T) (5%) met our marks. The highest step of one atom's removal didn't predict the measured activation energies of eight whole etches of Si and SiO₂, and missed our mark. Three of those, all by halogens or their atoms, had a stage for which no path to a stable product was found, and the other five were off by 0.8 eV on average (about 80%). These checks, and any counts of repeated searches, are from calculations in our DFT code, another code. The quickest 26 of 28 steps that were searched afresh in both codes had the same sort of outcome, though in one a search found only a part of the path. Their r²SCAN+rVV10 barriers and other energies differed by a mean 0.018 eV (under 2%), and by at most 0.05 eV but for two reaction energies (0.13 and 0.28 eV), whose searches probably found different products. The other 2 weren't compared. RPBE has no dispersion term, so can put a state that dispersion binds, as it does a large adsorbed molecule, far too high. The methods' agreement is therefore also counted without it. A value “on a cluster” is a hybrid's on the slab, corrected to the named method on a cluster that is cut from it, and so isn't independent of that hybrid's."], "agreement": {"margin": 0.03, "all methods but RPBE and ωB97M-V on a cluster": {"on_each_pair's_order": {"agree": 5, "disagree": 0, "too_close_to_tell": 10}}, "all methods": {"on_each_pair's_order": {"agree": 0, "disagree": 3, "too_close_to_tell": 12}}, "HSE06-D3(BJ) against r²SCAN+rVV10": {"on_each_pair's_order": {"agree": 5, "disagree": 0, "too_close_to_tell": 10}, "mean_difference": -0.0133, "mean_absolute_difference_as_percent_of_the_mean_size": 20.5}, "rev-vdW-DF2 against r²SCAN+rVV10": {"on_each_pair's_order": {"agree": 5, "disagree": 0, "too_close_to_tell": 10}, "mean_difference": -0.00167, "mean_absolute_difference_as_percent_of_the_mean_size": 11.5}, "RPBE against r²SCAN+rVV10": {"on_each_pair's_order": {"agree": 0, "disagree": 1, "too_close_to_tell": 14}, "mean_difference": 0.167, "mean_absolute_difference_as_percent_of_the_mean_size": 128.2}, "ωB97M-V on a cluster against r²SCAN+rVV10": {"on_each_pair's_order": {"agree": 5, "disagree": 0, "too_close_to_tell": 10}, "mean_difference": 0.0167, "mean_absolute_difference_as_percent_of_the_mean_size": 15.4}}}]}